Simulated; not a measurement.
{"formula": "Si3N4", "space_group": "P6_3/m", "property": "point defect", "of": {"defect": "Mg on Si's site"}, "method": {"name": "DD-RSH-CAM supercell at one k-point, with the atoms relaxed from where r²SCAN left them after a search in PBEsol, and corrected for its size, with r²SCAN's changes of energy in a larger supercell of 168 atoms", "program": "VASP 6.6.1, with our DFT code for the band gap and the permittivities, and pydefect 0.10.1 for the correction", "known_error": "This sort of defect wasn't checked systematically, but donors' levels deeper than 0.1 eV were 0.4 eV from measured ones on average, and anion vacancies' 0.2 eV; those tests had no larger supercell and no relaxation in the hybrid. This method failed a later check on impurities of many sorts, though it would have passed without the cases in Ge. It missed 6 of 24 measured levels, and we allowed at most a fifth. With each missed one put at a band edge, it was off by 19% of the gap on average, and a guess of mid-gap by 28%. That leaves out 82 more, which it hadn't settled or hadn't been run for. Of the 17 in hosts other than Ge it missed 3, and was off by 14%, against that guess's 25%."}, "notes": ["Each charge's spin was chosen at a k-point that splits degenerate levels, and in PBEsol unless another came close there, so a higher one may be the true one. Only the nearest neighbours are listed, so longer bonds may be left out.", "The remaining notes are on the crystal's structure and ground state.", "The gap in r²SCAN is typically 20 to 30% too narrow, by our tests."], "caution": "Some of these results are doubtful; see the notes after them.", "values": {"host_band_gap_eV": 6.92, "stable_charges": [0, -1, -2], "further_charges_may_be_stable": true, "transition_levels": [{"charges": "0/-1", "above_valence_band_eV": 1.45, "below_conduction_band_eV": 5.47}, {"charges": "-1/-2", "above_valence_band_eV": 2.27, "below_conduction_band_eV": 4.65}], "capture_of_a_carrier": {"charge_before": -1, "captures": "electron", "zero_phonon_line_eV": 4.65, "relaxation_energy_eV": 1.03, "mean_phonon_energy_meV": 92, "huang_rhys_factor": 11.2, "classical_barrier_to_nonradiative_capture_eV": 3.18, "emission_peak_if_radiative_eV": 3.62, "emission_width_at_300_K_eV": 0.74}}, "structure": {"cell": {"a": 7.606, "c": 2.906}, "sites": [["Si", "6h", 0.1755, 0.4061, 0.25], ["N", "2c", "1/3", "2/3", 0.25], ["N", "6h", 0.3303, 0.2991, 0.25]], "relaxed_in": "r²SCAN", "starting_structure": "a measured one from the Crystallography Open Database"}, "ground_state": {"method": "r²SCAN", "program": "our DFT code", "energy_above_hull_meV_per_atom": 0, "magnetic_order": "none"}, "notes_on_the_results": {"notes": ["Charges from 0 to −2 were calculated, in a supercell of 84 atoms whose images lie 9.6 Å apart. There, at one mean-value k-point, away from Γ, VASP relaxed 14 defect structures with PBEsol, and then, with r²SCAN, the best at each charge that the defect held. A relaxation stops, often at its first step in the second functional, once it is predicted to gain under 4 meV more in the first or 8 meV in the second, and that gain is counted. One that runs out of steps may have up to 50 meV left. The size correction (after Kumagai and Oba) uses a static permittivity of 7.7.", "VASP then relaxed the perfect cell and three of the defect's structures in DD-RSH-CAM, on the same lattice. The perfect cell's atoms moved by up to 0.01 Å, which gained 0.00 eV, and the defect's structures were given the same moves beforehand. The valence-band top is the perfect cell's highest level, moved by r²SCAN's step from its k-point to the true top. The gap of 6.92 eV is DD-RSH-CAM's by our DFT code on r²SCAN's structure, plus the 0.01 eV by which relaxing widened it at the cell's k-point. DD-RSH-CAM's share of exact exchange falls from 100% at short range to 25% at long range, which is the inverse of the crystal's electronic permittivity, and is half way between at 0.3 Å.", "With r²SCAN, VASP also relaxed the states that are stable or nearly so in a larger supercell, of 168 atoms whose images lie 13.2 Å apart, and corrected them likewise. That changed their energies by −0.11 eV at 0, 0.00 eV at −1 and 0.00 eV at −2. DD-RSH-CAM wasn't run in that cell, and its energies at those charges are given the same changes. A still larger cell might move a level by up to as much again, either way.", "As the Fermi level rises through the gap, the defect's charge goes from 0 to −1, then −2. (0/−1) lies 1.45 eV above the valence-band top and 5.47 eV below the conduction-band bottom. (−1/−2) lies 2.27 eV above the valence-band top and 4.65 eV below the conduction-band bottom. No positive state was found to be stable in the gap.", "Counting from the valence-band top, the study from r²SCAN's energies, in HSE06's gap of 5.8 eV, has (0/−1) at 0.95 eV; (−1/−2) at 1.62 eV. That puts (0/−1) 4.82 eV and (−1/−2) 4.15 eV below HSE06's conduction-band bottom. Not all of that study's levels are settled.", "At a charge of −2, it has 4 N at 1.95 Å, where Si had 4 N at 1.73 Å. At a charge of −1, with one unpaired electron and 72% of the atoms' spin on one N, it has 4 N at 1.92 to 2.02 Å, where Si had 4 N at 1.73 Å. At a charge of 0, with two unpaired electrons and 73% of the atoms' spin on two N, it has 4 N at 1.91 to 2.02 Å, where Si had 4 N at 1.73 Å.", "The defect's own relaxation in DD-RSH-CAM gained 0.30 eV at 0, 0.03 eV at −1 and 0.01 eV at −2.", "At a charge of −1 the defect can capture an electron from the conduction-band bottom, which frees 4.65 eV. The atoms then move, by 1.1 amu^½ Å in mass-weighted distance, and give 1.03 eV to phonons, so the emission peaks at 3.62 eV. Of that relaxation, 0.25 eV is the correction for the cell's size, mostly for the ions' polarisation beyond it. The motion and its forces are only those within the cell. By the forces that set off that motion, the phonons' mean energy is 92 meV, and so the Huang–Rhys factor is 11. That makes the band 0.72 eV wide at half its height in the cold, and 0.74 eV at 300 K. The two states' parabolas cross 3.2 eV up, which is the classical barrier to capture without light. Any error in DD-RSH-CAM's gap passes into these energies. Stiff modes rule the phonons' mean energy, so the Huang–Rhys factor is a lower bound. This hybrid's light wasn't checked against measurement.", "No run was made at a positive charge, since the search stops where PBEsol shows no level of the defect's own for more holes, so such a state isn't ruled out.", "The functionals r²SCAN, HSE06 and DD-RSH-CAM agree that this defect can turn negative (an acceptor level), and that it is stable at a charge of 0, −1 and −2. A level counts here however deep it is, and needn't dope the crystal. Further charges may be stable in each. Of the levels that can be compared, (0/−1) differs most: HSE06 and DD-RSH-CAM put it 12% and 21% of the way up their gaps, and differ by 9% of the gap. Levels that aren't settled in r²SCAN are left out of this comparison, and the functionals may differ more on those. These results aren't independent: each hybrid starts from r²SCAN's structures and spins and tries no other charge, and r²SCAN takes HSE06's band edges.", "Across a series of dopants on Si's site in this crystal, r²SCAN, HSE06 and DD-RSH-CAM mostly agree on the trend of the levels that all three give as values. Among 17 dopants, 121 pairs of those levels have the same charges and lie at least 5% of the gap apart in some functional, and all three put 120 of these pairs in the same order. That leaves out any level that one of them doesn't settle, on which they may agree less. On whether a dopant can turn positive, negative, both or neither anywhere in the gap, they agree for 11 of the 12 whose stable charges all three give."]}, "run_times": {"this_property": ["Our DFT code, r²SCAN DFPT permittivity and Born charges with their ground state (14 atoms, 72 k-points, further k-points of its own for the field's response): 6 s on 16 vCPUs (Intel Xeon).", "Our DFT code, RPA@r²SCAN dielectric matrix at one q-point with its ground state (14 atoms, 3 k-points, 1,307 empty bands, 150 eV screening cutoff): 10 s on 16 vCPUs (AMD EPYC).", "Our DFT code, DD-RSH-CAM single point (14 atoms, 63 k-points): 14 s on 16 vCPUs (AMD EPYC).", "Our DFT code, DD-RSH-CAM's screened stand-in single point with band energies (14 atoms, 63 k-points, bands at 6 k-points): 41 s on 16 vCPUs (AMD EPYC).", "Our DFT code, r²SCAN single point (14 atoms, 72 k-points): 5 s on 4 vCPUs (AMD EPYC).", "Our DFT code, HSE06 single point with band energies (14 atoms, 63 k-points, bands at 6 k-points): 34 s on 16 vCPUs (AMD EPYC).", "Our DFT code, r²SCAN single point with band energies (14 atoms, 160 k-points, bands at 4 k-points): 6 s on 4 vCPUs (AMD EPYC).", "Our DFT code, r²SCAN DFPT Γ-point phonons, permittivity and Born charges with their ground state (14 atoms, 72 k-points, further k-points of its own for the field's response): 18 s on 16 vCPUs (AMD EPYC).", "pydefect, finite-size charge corrections, 13 runs: 2 to 4 s each on 4 vCPUs (AMD EPYC), summing to 37 s.", "Its runs, timed or not, include those on the perfect crystal, and the semilocal search for the defect's structures."]}}